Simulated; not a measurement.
{"material": "amorphous Hf₅₈Al₄₂ oxide", "nominal_atomic_percent": {"Al": 15.05, "Hf": 20.79, "O": 64.16}, "how_its_cells_were_made": "The learned potential PET-MAD-S 1.6 cooled 6 melts of about 101 atoms (starting temperature 4000 to 4400 K) at 87 to 97 K/ps, with its pressure corrected to DFT's, to 45% of their starting temperature, and then to 300 K in a few ps. VASP, in r²SCAN+rVV10 without spin, then relaxed each glass's atoms and volume at 0 K. Springs kept the hot anions from pairing. So fast a quench leaves more disorder than a real glass has, and the composition may really crystallise or unmix.", "cells": 6, "density": {"method": "The volume that VASP's r²SCAN+rVV10 gave after the learned potential's quench.", "known_error": "It was 4% from the measured density (root mean square) in 45 oxide glasses and dense films.", "g_per_cm3": 7.51}, "thermal_conductivity": {"method": "Calculated by the harmonic theory of Allen and Feldman, in r²SCAN+rVV10 without spin, by our plane-wave PAW DFT code. That relaxed each cell's atoms again at its volume, to 0.003 eV/Å, and found its force constants by perturbation theory, at 500 eV and Γ. They were interpolated to 4×4×4 wavevectors, with the long-ranged forces of the Born charges. A mode's diffusivity sums its couplings to the others by the heat flux, and we gave that sum's delta function a Gaussian's standard deviation of 1.3 meV, which is four spacings of the lower half of the modes. The modes have Bose–Einstein statistics, and the structure is frozen at every temperature. Anharmonicity, the long free paths of sound waves, any electrons' heat and a film's interfaces are left out.", "known_error": "It usually reads low, and it failed its check on films. For about 55 bulk oxide glasses at room temperature, it gave a median 0.8 of the measured value, and 0.65 to 1.1 for eight in ten. About a quarter of those were measured as diffusivities, which we multiplied by our own heat capacities. For 19 oxide and nitride films the median was 0.8 too, but that range was 0.5 to 1.6, and it predicted the changes between one laboratory's films no better than assuming none. In–Zn and In–Ga–Zn oxides read 0.45 to 0.75, and no oxide of Hf or Zr could be checked. Other temperatures are nearly unchecked, and the cold values can be much lower still, as Si₃N₄'s was at 100 K.", "numerical_tests": "In tests on three to fourteen oxide cells each, other k-points, a higher cutoff or HSE06 moved the value at 300 K by under 2%. Twice the atoms moved Al₂O₃'s by 2%, and SiO₂'s by −1 ± 8%. VASP's force constants, with our own sum, agreed within 3% in two cells.", "at_300_k_w_per_m_k": 0.898, "its_standard_error_over_the_cells": 0.02, "by_cell_at_300_k_w_per_m_k": {"1": 0.859, "2": 0.867, "3": 0.847, "4": 0.994, "5": 0.924, "6": 0.899}, "thermal_diffusivity_at_300_k_mm2_per_s": 0.345, "by_temperature_w_per_m_k": {"100 K": 0.377, "150 K": 0.557, "200 K": 0.704, "250 K": 0.816, "300 K": 0.898, "400 K": 1.0, "500 K": 1.07, "600 K": 1.1}}, "minimum_thermal_conductivity": {"method": "Cahill and Pohl's formula, for comparison, with the speeds of sound from Voigt's averages of VASP's r²SCAN+rVV10 elastic constants. For those a learned potential proposed how the ions follow a strain.", "known_error": "For about 75 oxides and nitrides, the value at 300 K was a median 1.0 times the measured one, and 0.7 to 1.6 for eight in ten. Such cells' Young's moduli average about a fifth under the measured ones, so the speeds are probably a tenth low.", "longitudinal_and_transverse_speeds_km_per_s": [5.42, 2.8], "at_300_k_w_per_m_k": 1.1, "at_high_temperature_w_per_m_k": 1.2}, "thermodynamics": {"method": "Our harmonic sums over the same r²SCAN+rVV10 modes of our DFT code, at constant volume.", "known_error": "They weren't checked against measurements. They leave out anharmonicity, expansion, the glass transition and the configurational entropy.", "heat_capacity_j_per_g_k": {"100 K": 0.128, "150 K": 0.201, "200 K": 0.262, "250 K": 0.31, "300 K": 0.347, "400 K": 0.395, "500 K": 0.423, "600 K": 0.44}, "vibrational_entropy_at_300_k_j_per_k_and_mole_of_atoms": 17.5, "zero_point_energy_mev_per_atom": 76.4}, "vibrations": {"method": "Our sums over the same harmonic r²SCAN+rVV10 modes and Allen–Feldman diffusivities of our DFT code, with the cells pooled. A participation ratio is 1 where all atoms share a mode's energy equally.", "known_error": "They weren't checked against measurements. In four cells of various glasses, VASP's wavenumbers agreed within about 5 cm⁻¹ (root mean square). So small a cell describes the lowest band poorly, and overstates a localised mode's participation ratio.", "columns": ["per cent of the modes", "their mean diffusivity in mm²/s", "per cent of the conductivity at 300 K", "their mean participation ratio at Γ", "per cent of the infrared intensity at Γ, by the Born charges of every cell"], "by_wavenumber_per_cm": {"0 to 100": [7.3, 0.552, 16.3, 0.18, 0.9], "100 to 200": [15.3, 0.347, 20.7, 0.25, 4.7], "200 to 300": [13.7, 0.311, 15.3, 0.38, 12.9], "300 to 400": [14.2, 0.336, 15.4, 0.4, 18.0], "400 to 500": [14.3, 0.339, 13.5, 0.38, 21.4], "500 to 600": [12.4, 0.314, 9.2, 0.35, 18.6], "600 to 700": [9.1, 0.292, 5.1, 0.31, 10.4], "700 to 800": [8.2, 0.253, 3.2, 0.25, 7.3], "800 to 900": [4.7, 0.201, 1.1, 0.13, 4.7], "900 to 1000": [0.7, 0.065, 0.0, 0.03, 0.9], "1000 to 1100": [0.1, 0.026, 0.0, 0.02, 0.1]}}, "dielectric_response": {"method": "Perturbation theory in r²SCAN+rVV10 by our DFT code, on a shifted 2×2×2 mesh, with the ions' part from the harmonic modes at Γ. One soft mode can dominate that part in a cell, so these are medians over every cell.", "known_error": "These weren't themselves checked against measurements. In 356 oxide cells both constants were a median 2% above those of a method in VASP, whose static constant erred by about 25% against measured oxides. That one was 1.6 to 1.8 times too high for five of nine films with much La or Zr, and only 0.4 to 0.6 of the four highest measured constants, those of Nb₂O₅, SrTa₂O₆, LaLuO₃ and a bismuth borate.", "electronic_dielectric_constant": 3.86, "static_dielectric_constant": 17.0, "mean_born_charges_e": {"Al": 3.03, "Hf": 4.84, "O": -2.28}}, "run_times": ["r²SCAN+rVV10 relaxation, perturbation theory with a field and Allen–Feldman sums in our DFT code, 6 runs (98 to 103 atoms): 587 to 715 s each on 16 vCPUs (AMD EPYC)."]}